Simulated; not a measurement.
{"formula": "Sc2Pt5Zn", "space_group": "Pbam", "property": "electric field gradients and quadrupole couplings", "method": {"name": "r²SCAN", "program": "dft", "known_error": "In our tests on 74 crystals, 83 quadrupole couplings of various elements lay typically 10% from the measured ones, and within 25% four times in five, though small ones can be far off."}, "notes": ["The gradients are for atoms at rest. Vzz is the tensor's principal value of largest size. A coupling is the size of eQVzz/h, for the isotope's tabulated quadrupole moment Q (Stone, IAEA, INDC(NDS)-0833, 2021). A site's number counts its element's sites in the structure's order.", "Spin–orbit coupling is left out, which can move the gradients at and beside Pt. In our tests it moved some heavy elements' by next to nothing, and Bi's in Bi₂Se₃ by over half."], "caution": "Some of these results are doubtful; see the notes after them.", "values": {"sites": {"Sc": {"Vzz_1e21_V_per_m2": -0.84, "asymmetry": 0.08, "Vzz_axis": "at 47° to its shortest bond (to Pt)", "isotope": "45Sc", "quadrupole_coupling_size_MHz": 4.48, "highest_NQR_line_MHz": 0.959}, "Pt1": {"Vzz_1e21_V_per_m2": null}, "Pt2": {"Vzz_1e21_V_per_m2": null}, "Pt3": {"Vzz_1e21_V_per_m2": null}, "Zn": {"Vzz_1e21_V_per_m2": 2.58, "asymmetry": 0.06, "isotope": "67Zn", "quadrupole_coupling_size_MHz": 7.6, "highest_NQR_line_MHz": 2.28}}}, "structure": {"cell": {"a": 5.59, "b": 11.09, "c": 4.035}, "sites": [["Sc", "4g", 0.2133, 0.1343, 0], ["Pt", "2b", 0, 0, 0.5], ["Pt", "4g", 0.2177, 0.3855, 0], ["Pt", "4h", 0.0354, 0.7466, 0.5], ["Zn", "2d", 0, 0.5, 0.5]], "relaxed_in": "r²SCAN", "starting_structure": "a guess, made by putting other elements into another crystal's structure, and relaxing or resizing it with learned potentials"}, "ground_state": {"method": "r²SCAN", "program": "dft", "energy_above_hull_meV_per_atom": 0, "magnetic_order": "none"}, "notes_on_the_results": {"notes": ["In 10²¹ V/m², Vzz comes out as +16.2 (asymmetry 0.65) at Pt1, −11.1 (asymmetry 0.96) at Pt2 and −12.0 (asymmetry 0.36) at Pt3. That isn't given as a value, since this run lacks the harder PAW data that we use for that element.", "Among the atoms of Sc, Vzz lies along 2 different directions.", "At Zn, a coarser mesh of k-points may change the gradient by up to a quarter, or by 0.04 × 10²¹ V/m² where it is small.", "Where the asymmetry is near 1, Vzz's sign and axis say little."]}, "run_times": {"this_property": ["r²SCAN single point with electric field gradients, 2 runs (16 atoms): 16 s (378 k-points) and 21 s (704 k-points) on 16 vCPUs (AMD EPYC)."]}}